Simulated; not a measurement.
{"material": "amorphous La₂O₃", "defect": "interstitial F", "method": "These results are calculated by density functional theory, in the hybrid HSE06 unless a key names another functional. The film is modelled by 6 periodic cells, with no surface, which were chosen from 9 for a low energy and a wide gap. First the learned potential PET-MAD-S 1.6 quenched them from the melt at about 400 K/ps, with springs to keep hot anions from pairing. r²SCAN then aged each by keeping whichever of over 100 local disturbances lowered it, and r²SCAN+rVV10 relaxed it to zero stress. Plain r²SCAN then relaxed its atoms once more. Each site is a random hollow of a cell. The film only relaxes about the defect, and isn't melted or annealed with it, so an impurity that was there during growth may be bonded otherwise. The search can move the defect by a bond or more, and to another place at each charge. Our plane-wave PAW DFT code relaxed each charge at fixed volume and spin, first in r²SCAN (500 eV) from distorted starts and from the neighbouring charges' structures, and then in HSE06 (450 eV) from the best of those, at Γ. Spin–orbit coupling and zero-point motion are left out. Charged cells have Kumagai and Oba's correction, and vertical levels that of Gake et al., both in our own code, with the film's dielectric constants from perturbation theory in r²SCAN, at Γ in one to three of its cells.", "known_error": "In our tests, mostly on vacancies, H and main-group guests in oxides and nitrides, a site's thermodynamic level in HSE06 moved by 0.05 eV in VASP at the same structures (root mean square), by 0.2 in a cell four times as large, and by 0.2 with 60% more starts, which moved a mean of six sites by 0.1. Most hardly moved, and a few by 1 eV or more. Those starts moved HSE06's vertical levels by 0.4 eV, and formation energies in both HSE06 and r²SCAN by 0.2, apart from two sites in Si₃N₄. Where we compared them, HSE06's gaps of such cells lay from about 1.5 eV under measured ones (SiO₂ and AlN) to about 1 over (Nb₂O₅), so whether a level near an edge is in a real film's gap isn't settled.", "check_against_measurements": "In HSE06, eleven vertical levels in amorphous oxides were 0.9 eV from measured absorption, photoemission and detrapping energies (root mean square), which misses our bar of 0.6, though an absorption also has the attraction that these leave out. The error in a change was 1.2 eV, against 2.1 for predicting none. HSE06's thermodynamic levels in two silicate glasses failed against redox potentials in melts: under 80% of pairs were in order, and changes were worse than predicting none. A melt compensates each charge and these cells don't, and the errors follow the defect's charge, by about 1 eV for each unit.", "definitions": "A level is the Fermi level at which two relaxed charges are equal in energy, whatever barrier lies between them. A vertical level keeps the atoms of its first charge, and has no attraction between electron and hole. Each method's edges are its own highest filled and lowest empty levels of the same cell with nothing added. They can be tail states, and they and the film's own traps can lie on the miscoordinated atoms that a fast quench leaves. U is the level at which a charge gains an electron less that at which it loses one. It is given only at sites where every carrier is on or beside the defect, so its mean needn't be the difference of the mean levels. A carrier counts as spread if under about half of it lies in a sphere of 15 atoms' volume. So small a cell can't hold a shallow, hydrogen-like state. A state with no unpaired electron is spin-restricted. Each method has its own state of each charge, which is the lowest that it found, except that one with a spread carrier has to be 0.7 eV lower to count, and one with a carrier trapped elsewhere 0.5 eV. Charges that weren't tried can be lower, as the film itself can trap further carriers. A bond is any contact within 0.45 Å of the covalent radii's sum that no third atom bridges at over 80°. Formation energies have the Fermi level at the method's own valence edge, and exchange atoms with F₂ molecules. They leave out what the glass itself gained, where undoing the defect shows a gain. An atom's spin or share is that in its Voronoi cell.", "charges_tried": ["0", "−1"], "site": "4 of 6", "place_angstrom": [11.04, 8.68, 8.39], "the_host_cells_atoms_by_number_of_bonds_in_r2scan": {"La": {"5": 1, "6": 29, "7": 12}, "O": {"3": 2, "4": 48, "5": 13}}, "structure_before_relaxing_made_from_the_r2scan_host": {"lattice_angstrom": [[11.757, 0.444, 0.135], [0.454, 12.668, -0.64], [0.139, -0.635, 12.331]], "positions_angstrom": {"La1": [8.71, 5.43, 1.19], "La2": [9.55, 11.95, 7.87], "La3": [7.86, 2.36, 2.75], "La4": [1.95, 3.36, 6.98], "La5": [11.93, 8.4, 2.04], "La6": [4.25, 1.99, 0.21], "La7": [7.84, 1.66, 11.31], "La8": [10.74, 0.7, 5.07], "La9": [5.92, 7.7, 11.26], "La10": [7.96, 8.59, 8.49], "La11": [1.58, 0.22, 9.69], "La12": [5.89, 8.88, 5.01], "La13": [4.77, 3.44, 4.09], "La14": [8.48, 4.96, 9.33], "La15": [11.64, 6.86, 7.69], "La16": [9.58, 9.23, 5.08], "La17": [0.75, 4.05, 10.49], "La18": [1.77, 1.39, 3.23], "La19": [6.97, 2.6, 7.31], "La20": [8.02, 5.66, 5.15], "La21": [7.64, 12.29, 4.85], "La22": [10.27, 7.35, 11.23], "La23": [2.16, 4.77, 1.53], "La24": [5.25, -0.96, 9.1], "La25": [11.74, 10.65, 10.45], "La26": [5.3, 6.48, 2.18], "La27": [1.14, 10.42, 6.13], "La28": [3.4, 10.69, 11.77], "La29": [4.45, 4.34, 10.56], "La30": [5.99, 12.09, 1.92], "La31": [3.02, 10.23, 2.89], "La32": [3.41, 8.79, 8.27], "La33": [8.03, 10.83, 11.3], "La34": [2.44, 7.03, 4.78], "La35": [10.4, 11.67, 1.53], "La36": [8.1, 8.89, 1.88], "La37": [10.56, 2.59, 7.92], "La38": [-0.41, 4.47, 4.18], "La39": [3.42, 0.09, 6.18], "La40": [2.16, 7.85, -0.99], "La41": [11.33, 1.46, 12.9], "La42": [5.42, 6.02, 7.64], "O43": [1.22, 5.28, 5.9], "O44": [2.26, 9.37, 10.19], "O45": [12.27, 3.6, 2.28], "O46": [11.42, 0.79, 2.72], "O47": [8.13, 8.54, 11.21], "O48": [9.83, 7.42, 1.35], "O49": [8.14, 11.16, 1.25], "O50": [3.04, 2.19, 5.17], "O51": [7.15, 7.37, 3.6], "O52": [9.23, 4.46, 3.45], "O53": [9.61, 6.99, 8.87], "O54": [2.68, 3.68, -0.59], "O55": [0.21, 11.49, 8.22], "O56": [11.57, 2.82, 5.55], "O57": [4.14, 5.89, 12.44], "O58": [7.67, 10.12, 3.98], "O59": [8.8, 4.18, 7.06], "O60": [11.78, 2.26, 10.63], "O61": [3.45, 11.12, 7.32], "O62": [9.78, 4.99, 11.3], "O63": [6.14, 4.03, 8.84], "O64": [3.19, -0.22, 2.12], "O65": [0.87, 6.11, 3.08], "O66": [4.05, 6.95, 9.64], "O67": [11.14, 9.86, 0.01], "O68": [1.39, 9.01, 4.0], "O69": [4.2, 7.62, 6.37], "O70": [7.09, 7.39, 6.56], "O71": [13.69, 14.31, 7.12], "O72": [5.5, 10.52, 0.1], "O73": [5.76, 9.51, 9.17], "O74": [6.49, 4.34, 2.66], "O75": [6.12, 1.35, 4.09], "O76": [7.22, -0.28, 10.12], "O77": [0.99, 5.61, 12.44], "O78": [6.4, 1.03, 0.96], "O79": [5.87, 2.76, 11.55], "O80": [8.88, 1.02, 6.71], "O81": [3.78, -0.25, 10.81], "O82": [12.29, 7.08, 9.96], "O83": [5.61, 0.5, 7.2], "O84": [6.84, 6.63, 9.42], "O85": [1.34, 8.31, 6.98], "O86": [6.98, 7.05, 0.62], "O87": [3.42, 2.74, 2.22], "O88": [8.81, 0.43, 3.86], "O89": [9.71, -0.54, 12.38], "O90": [10.12, 6.95, 5.48], "O91": [10.69, 11.2, 5.74], "O92": [6.01, 4.39, 5.95], "O93": [0.95, -0.69, 11.87], "O94": [3.63, 5.39, 3.43], "O95": [8.66, 2.35, 9.26], "O96": [4.29, 8.31, 3.43], "O97": [7.96, 10.53, 6.83], "O98": [9.0, 3.03, 0.78], "O99": [5.02, 11.23, 4.12], "O100": [2.27, 9.46, 0.83], "O101": [10.22, 9.7, 2.94], "O102": [9.67, 10.15, 9.38], "O103": [11.62, 4.51, 8.41], "O104": [2.73, 4.11, 9.02], "O105": [1.92, 11.98, 4.32], "F106": [11.04, 8.68, 8.39]}}, "gap_in_hse06_ev": 4.81, "gap_in_r2scan_ev": 3.78, "levels": [{"charges": "0/−1", "above_valence_edge_in_hse06_ev": 0.68, "below_conduction_edge_in_hse06_ev": 4.13, "above_valence_edge_in_r2scan_ev": 0.16, "notes_on_hse06": ["Here the spin changes on the atoms beside the F, and hardly on the F itself."]}], "vertical_levels": [{"from_charge": "0", "to_charge": "−1", "above_valence_edge_in_hse06_ev": 2.02, "below_conduction_edge_in_hse06_ev": 2.79}], "states_in_hse06": [{"charge": "0", "unpaired_electrons": 1, "carriers": "on or beside the defect", "lowest_of_the_charges_tried_at_fermi_levels": "below 0.68 eV", "formation_energy_in_hse06_ev": -2.55, "formation_energy_in_r2scan_ev": -3.03, "bonds_of_the_added_F": "La at 2.40, La at 2.53, La at 2.79, La at 2.85, La at 3.08 Å", "atoms_with_most_spin": [{"atom": "O90", "spin": 0.92, "from_the_added_atom_angstrom": 2.9, "bonds": "La at 2.59, La at 2.64, La at 2.65, La at 3.00 Å"}], "other_minima": [{"uncorrected_energy_over_this_in_hse06_ev": -0.14, "unpaired_electrons": 1, "carriers": "some trapped elsewhere in the film"}], "unpaired_electrons_tried_in_either_method": [1], "starts": {"HSE06": 3, "r²SCAN": 14}, "largest_force_ev_per_angstrom": 0.023, "relaxed_positions_of_atoms_that_moved_over_0.15_angstrom": {"La10": [8.14, 8.62, 8.41], "La15": [11.77, 6.95, 7.78], "La16": [9.46, 9.37, 5.05], "La20": [7.83, 5.55, 4.91], "La27": [1.01, 10.26, 6.14], "La37": [10.45, 2.7, 7.76], "La42": [5.57, 6.11, 7.63], "O47": [8.22, 8.54, 11.37], "O58": [7.6, 10.24, 3.89], "O60": [11.89, 2.22, 10.77], "O70": [7.28, 7.43, 6.45], "O71": [13.85, 14.32, 7.19], "O73": [5.97, 9.57, 9.19], "O74": [6.54, 4.42, 2.87], "O84": [7.0, 6.75, 9.35], "O85": [1.63, 8.22, 6.97], "O90": [10.09, 6.87, 5.3], "O91": [10.65, 11.33, 5.56], "O102": [9.59, 10.28, 9.52], "F106": [10.59, 9.1, 7.16]}}, {"charge": "−1", "unpaired_electrons": 0, "lowest_of_the_charges_tried_at_fermi_levels": "above 0.68 eV", "formation_energy_in_hse06_ev": -1.87, "formation_energy_in_r2scan_ev": -2.87, "correction_included_in_hse06_ev": 0.01, "bonds_of_the_added_F": "La at 2.39, La at 2.52, La at 2.77, La at 2.91, La at 2.96 Å", "unpaired_electrons_tried_in_either_method": [0], "starts": {"HSE06": 2, "r²SCAN": 9}, "largest_force_ev_per_angstrom": 0.016, "relaxed_positions_of_atoms_that_moved_over_0.15_angstrom": {"La27": [1.0, 10.28, 6.11], "La37": [10.42, 2.72, 7.81], "O47": [8.2, 8.54, 11.39], "O60": [11.88, 2.23, 10.74], "O71": [13.9, 14.3, 7.18], "O73": [5.95, 9.57, 9.26], "O85": [1.57, 8.23, 6.96], "O90": [10.05, 6.82, 5.22], "O91": [10.63, 11.31, 5.56], "O95": [8.61, 2.5, 9.29], "O102": [9.59, 10.27, 9.56], "F106": [10.52, 9.13, 7.21]}}]}